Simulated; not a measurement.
{"formula": "Ba2WS5", "space_group": "I4mm", "property": "band gap", "method": {"name": "HSE06, without phonons or spin–orbit coupling, but for the values that name the coupling", "program": "dft", "known_error": "In our tests on 150 semiconductors to which it gave 1 to 4 eV, HSE06 missed the measured gap by 0.3 eV on average, and was up to about 1 eV too narrow in ionic ones."}, "notes": ["The change that spin–orbit coupling makes to the gap is from HSE06 made self-consistent with it.", "Coordinates of k are in the reciprocal axes of the conventional cell."], "structure": {"cell": {"a": 7.129, "c": 8.515}, "sites": [["Ba", "4b", 0, 0.5, 0], ["W", "2a", 0, 0, 0.1951], ["S", "2a", 0, 0, 0.9451], ["S", "8c", 0.227, 0.227, 0.2582]], "relaxed_in": "r²SCAN+rVV10", "starting_structure": "a calculated one from the Alexandria database"}, "values": {"band_gap_eV": 1.2, "gap_type": "indirect", "valence_top_at": "Γ", "conduction_bottom_at": "zone-boundary point k = (0, 0, 1)", "least_direct_gap_eV": 1.5, "least_direct_gap_at": "zone-boundary point k = (0, 0, 1)", "band_gap_with_spin_orbit_eV": 1.2, "least_direct_gap_with_spin_orbit_eV": 1.51}, "ground_state": {"method": "r²SCAN+rVV10", "program": "dft", "energy_above_hull_meV_per_atom": 57, "band_gap_eV": 0.65, "band_gap_with_spin_orbit_eV": 0.65, "magnetic_order": "none"}, "run_times": {"this_property": ["HSE06 single point, 2 runs (8 atoms): 9 s (16 k-points) and 12 s (4×4×4 k-mesh) on 16 vCPUs (AMD EPYC).", "HSE06+SOC single point (8 atoms, 16 k-points): 29 s on 16 vCPUs (AMD EPYC).", "Together these used 13 vCPU-minutes."]}}